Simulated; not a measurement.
{"formula": "Ga3AlP4", "space_group": "P-43m", "property": "a dopant's or impurity's charge states, levels and formation energy", "of": {"defect": "interstitial H"}, "series": ["Guests between the atoms in Ga3AlP4 (P-43m)", "H between the atoms in different crystals"], "results": {"r²SCAN": {"method": {"name": "r²SCAN supercell at one k-point, searched from several starting structures in PBEsol, corrected for its size, and set against HSE06's band edges, with the energies of the states that are stable or nearly so from a larger supercell of 96 atoms", "program": "VASP 6.6.1 for the supercells and the alignment of the band edges, and our DFT code for the host's permittivities, gap in HSE06 and competing phases, with our own scripts for the search, the relaxations and the size correction", "known_error": "As it's run here, 10 levels of interstitial hydrogen were 0.07 eV from measured ones on average, or 25% of their mean depth, and mostly too deep. The tests of the method as it's run here weren't blind: the calculation, and our rules for which values count, were refined after results on those cases had been seen, though nothing was fitted to them. With earlier builds and no larger supercell, a blind test passed our mark on hydrogen in eight semiconductors, whose depths were 0.07 eV from measured ones on average (17% of the mean depth). Formation energies were checked only for 8 interstitial 3d metals in Si, and were 0.43 eV (16%) from measured ones on average, and mostly too low.", "formation_energies": "They are VASP's, all raised by 0.02 eV, which is our DFT code's difference from it on single points at a charge of +1, each with its own elements. That is because VASP's PAW files here are lighter."}, "values": {"host_band_gap_in_HSE06_eV": 2.29, "stable_charges": [1, -1], "transition_levels": [{"charges": "+1/-1", "above_valence_band_eV": 1.29, "below_conduction_band_eV": 1.0}], "formation_energy_with_fermi_level_at_valence_band_top_eV": {"+1": 1.05, "0": 2.85, "-1": 3.63}, "formation_energy_with_fermi_level_in_mid_gap_eV": 2.19, "growth_for_these_energies": {"favours_the_defect": "most", "chemical_potentials_from_elements_at_0_K_eV": {"H": -0.71}, "in_equilibrium_with": ["H₂ gas at 1000 K and 1 bar"]}}, "bader_charges": {"method": "Bader's partition of r²SCAN's density in our DFT code, on VASP's structures and spins, in units of e. They are usually much smaller than formal charges.", "by_the_cell's_charge": {"+1": {"guest": -0.55, "nearest_neighbours": [{"element": "P", "count": 1, "mean_charge": -0.41, "in_the_perfect_crystal": -1.24}]}, "−1": {"guest": -0.7, "nearest_neighbours": [{"element": "Al", "count": 1, "mean_charge": 2.25, "in_the_perfect_crystal": 2.21}]}}}, "second_code": {"method": "Our DFT code repeated the stable states in r²SCAN as single points on VASP's structures and spins, with its own PAW files and its own energies of the elements. It then searched each for a lower electronic state, with the spin free and the atoms held. The structures, the band edges, any change in a larger supercell and any hydrogen-like estimate are taken from the first calculation, so those aren't checked.", "levels_above_valence_band": {"(+1/−1)": {"VASP_eV": 1.29, "dft_eV": 1.28, "difference_as_percent_of_the_gap": -0.3}}, "formation_energy_from_the_elements_in_mid_gap": {"VASP_eV": 1.47, "dft_eV": 1.48, "difference_as_percent": 1.2}, "search_by_charge": {"+1": "It found no state more than 0.05 eV lower.", "−1": "It found no state more than 0.05 eV lower."}}, "g0w0": {"method": "Our DFT code ran G₀W₀ from r²SCAN, without spin–orbit coupling, on the host's own cell, with a k-mesh of 3×3×3, and on the defect's closed shells, with the supercell's 48 sites and one k-point. A closed shell's quasiparticle gives the level with the atoms held, and our own code corrects that for the cell's size, taking its charge as a point. VASP's energy of the relaxation that follows is added where an electron leaves, and subtracted where one arrives. A level that takes several electrons at once is the mean of its steps. These levels weren't converged in the cell's size or checked against measurements, and a d or f level can depend strongly on the functional from which G₀W₀ starts.", "host's_gap_eV": 2.5, "levels": {"(+1/−1)": {"r²SCAN's_level_as_percent_of_HSE06's_gap": 56, "G₀W₀'s_level_above_its_valence_band_eV": 1.43, "as_percent_of_its_gap": 57, "steps": [{"from_charge": 1, "to_charge": 0, "G₀W₀'s_level_with_the_atoms_held_eV": 2.09, "r²SCAN's_relaxation_energy_eV": 0.08, "change_in_a_larger_supercell_eV": 0.02}, {"from_charge": -1, "to_charge": 0, "G₀W₀'s_level_with_the_atoms_held_eV": 0.4, "r²SCAN's_relaxation_energy_eV": 0.43, "change_in_a_larger_supercell_eV": 0.01}]}}}}, "HSE06": {"method": {"name": "HSE06 supercell at one k-point, with the atoms relaxed from where r²SCAN left them after a search in PBEsol, and corrected for its size, with r²SCAN's changes of energy in a larger supercell of 96 atoms", "program": "Our DFT code, after the semilocal runs in VASP 6.6.1, with our own scripts for the search, the relaxations and the size correction", "known_error": "As it's run here, 10 levels of interstitial hydrogen were 0.06 eV from measured ones on average, or 23% of their mean depth. The tests of the method as it's run here weren't blind: the calculation, and our rules for which values count, were refined after results on those cases had been seen, though nothing was fitted to them. With an earlier build of VASP, no larger supercell and the atoms held, a blind test passed our mark on hydrogen in eight semiconductors, whose depths were 0.09 eV from measured ones on average (20% of the mean depth)."}, "values": {"host_band_gap_eV": 2.29, "stable_charges": [1, -1], "transition_levels": [{"charges": "+1/-1", "above_valence_band_eV": 1.29, "below_conduction_band_eV": 1.0}]}}, "DD-RSH-CAM": {"method": {"name": "DD-RSH-CAM supercell at one k-point, with the atoms relaxed from where r²SCAN left them after a search in PBEsol, and corrected for its size, with r²SCAN's changes of energy in a larger supercell of 96 atoms", "program": "Our DFT code, after the semilocal runs in VASP 6.6.1, with our own scripts for the search, the relaxations and the size correction", "known_error": "As it's run here, 10 levels of interstitial hydrogen were 0.18 eV from measured ones on average, or 67% of their mean depth, and mostly too deep. We count that as a miss. The tests of the method as it's run here weren't blind: the calculation, and our rules for which values count, were refined after results on those cases had been seen, though nothing was fitted to them. With an earlier build of VASP, no larger supercell and the atoms held, a blind test passed our mark on hydrogen in eight semiconductors, whose depths were 0.13 eV from measured ones on average (29% of the mean depth)."}, "values": {"host_band_gap_eV": 2.37, "stable_charges": [1, -1], "transition_levels": [{"charges": "+1/-1", "above_valence_band_eV": 1.33, "below_conduction_band_eV": 1.04}]}}}, "agreement": "The functionals r²SCAN, HSE06 and DD-RSH-CAM agree that this defect can turn positive (a donor level) or negative (an acceptor level), and that it is stable at a charge of +1 and −1. A level counts here however deep it is, and needn't dope the crystal. The one level that can be compared is (+1/−1): r²SCAN, HSE06 and DD-RSH-CAM put it 56%, 56% and 56% of the way up their gaps, and differ by under 1% of the gap. These results aren't independent: the hybrids start from r²SCAN's structures and spins, or from each other's, and try no other charge, and r²SCAN takes HSE06's band edges.", "formation_energy_from_the_elements_in_mid_gap": {"about": "The guest comes from its element at 0 K, and any atom that it replaces returns to its own, so no compound limits their chemical potentials. The Fermi level is in the middle of HSE06's gap, and each method has its own lowest charge there. The elements have r²SCAN's structures and magnetic orders in each method, but for weak moments and moves worth under 0.05 eV, and any change that r²SCAN found in a larger supercell is added in each. Unless it's noted otherwise, the r²SCAN and rev-vdW-DF2 values are VASP's, shifted by our DFT code's difference from it on single points in r²SCAN. The HSE06 value comes from the same code and supercells as its levels, with no dispersion forces. The rev-vdW-DF2 value comes from single points in VASP on r²SCAN's structures and spins, at each charge within 0.5 eV of the lowest in r²SCAN. HSE06's and rev-vdW-DF2's formation energies haven't been checked against measurements.", "r²SCAN": {"program": "VASP, shifted towards our DFT code", "charge": 1, "energy_eV": 1.48}, "HSE06": {"program": "our DFT code", "charge": 1, "energy_eV": 1.48, "by_charge_with_fermi_level_at_valence_band_top_eV": {"+1": 0.34, "−1": 2.92}}, "rev-vdW-DF2": {"program": "VASP, shifted towards our DFT code", "charge": 1, "energy_eV": 1.53}, "agreement": {"on_the_sign": "they agree", "spread_eV": 0.05, "spread_as_percent_of_the_mean_size": 3}}, "explaining_quantities": {"about": "These are for the first supercell, and the charges that came out stable, except those whose energy is only an estimate. Each functional relaxes from the last one's structure, and stops once it's predicted to gain under 8 meV more (16 in r²SCAN, after its first step), so distances may be a few hundredths of an Å off its own minimum, or still the last one's. One k-point can split bonds that should be equal, by as much as 6% for a soft centre in a narrow gap, and so a splitting of that size doesn't show a real distortion. A guest's move off its site may be false too. Orbitals are Kohn–Sham ones at the supercell's one k-point, which misses the band edges, and count from that functional's own valence-band top with no correction for the cell's charge, so they aren't transition levels. The nearest atoms needn't all be bonded.", "host_band_edges_on_r²SCAN's_structure_with_the_mean_potentials_aligned": {"r²SCAN": {"valence_band_top_eV": 0.0, "conduction_band_bottom_eV": 1.89}, "HSE06": {"valence_band_top_eV": -0.26, "conduction_band_bottom_eV": 2.03}}, "host_static_permittivity_in_r²SCAN_principal_values": [10.9, 10.9, 10.9], "r²SCAN": {"moments_and_shares": "within VASP's atomic spheres", "by_charge": {"+1": {"nearest_atoms_Å": {"P": [1.41], "Ga": [1.87, 2.92, 3.05]}, "largest_move_of_a_host_atom_Å": 0.56, "the_cell's_moment_μB": 0, "highest_filled_orbital": {"eV": -0.68, "percent_on_the_guest": 0}, "lowest_empty_orbital": {"eV": 1.72, "percent_on_the_guest": 2}}, "-1": {"nearest_atoms_Å": {"Al": [1.73], "Ga": [2.33, 2.34, 2.49]}, "largest_move_of_a_host_atom_Å": 0.4, "the_cell's_moment_μB": 0, "highest_filled_orbital": {"eV": 0.08, "percent_on_the_guest": 30}, "lowest_empty_orbital": {"eV": 2.13, "percent_on_the_guest": 0}}}}, "HSE06": {"moments_and_shares": "Hirshfeld's and Voronoi's, in our DFT code", "by_charge": {"+1": {"nearest_atoms_Å": {"P": [1.43], "Ga": [1.89, 2.92, 3.04]}, "largest_move_of_a_host_atom_Å": 0.58, "the_cell's_moment_μB": 0, "highest_filled_orbital": {"eV": -0.72, "percent_on_the_guest": 0}, "lowest_empty_orbital": {"eV": 2.16, "percent_on_the_guest": 7}}, "-1": {"nearest_atoms_Å": {"Al": [1.74], "Ga": [2.32, 2.33, 2.45]}, "largest_move_of_a_host_atom_Å": 0.43, "the_cell's_moment_μB": 0, "highest_filled_orbital": {"eV": 0.0, "percent_on_the_guest": 30}, "lowest_empty_orbital": {"eV": 2.56, "percent_on_the_guest": 0}}}}, "DD-RSH-CAM": {"moments_and_shares": "Hirshfeld's and Voronoi's, in our DFT code", "by_charge": {"+1": {"nearest_atoms_Å": {"P": [1.42], "Ga": [1.89, 2.92, 3.04]}, "largest_move_of_a_host_atom_Å": 0.57, "the_cell's_moment_μB": 0, "highest_filled_orbital": {"eV": -0.7, "percent_on_the_guest": 0}, "lowest_empty_orbital": {"eV": 2.3, "percent_on_the_guest": 6}}, "-1": {"nearest_atoms_Å": {"Al": [1.75], "Ga": [2.31, 2.32, 2.44]}, "largest_move_of_a_host_atom_Å": 0.43, "the_cell's_moment_μB": 0, "highest_filled_orbital": {"eV": -0.03, "percent_on_the_guest": 30}, "lowest_empty_orbital": {"eV": 2.68, "percent_on_the_guest": 0}}}}}, "structure": {"host": {"relaxed_in": "r²SCAN", "relaxed_by": "our DFT code", "cell": {"a": 5.459}, "sites": [["Ga", "3c", 0, 0.5, 0.5], ["Al", "1a", 0, 0, 0], ["P", "4e", 0.25, 0.25, 0.25]], "starting_structure": "an ordered model of a disordered alloy, made by putting other elements into a structure from the Materials Project or the Crystallography Open Database and relaxing it with the learned potential PET-OMat"}, "defect_in_r²SCAN": {"supercell_vectors_Å": [[-5.459, -5.459, 5.459], [-5.459, 5.459, 5.459], [-5.459, 0.0, -10.919]], "the_16_nearest_atoms_from_the_guest_by_charge_Å": {"+1": [["P", 0.76, -0.91, -0.76], ["Ga", -1.14, 0.95, 1.14], ["Ga", 2.01, 0.67, -2.01], ["Ga", 1.99, -2.15, 0.85], ["Al", -0.86, -2.15, -1.99], ["P", 0.58, 2.04, 2.22], ["P", -2.23, 2.04, -0.58], ["P", -2.23, -0.76, 2.21], ["P", 0.55, 2.0, -3.29], ["P", 3.29, 2.0, -0.56], ["Ga", 1.93, 3.38, 0.79], ["Al", -0.8, 3.38, -1.92], ["P", 3.29, -0.72, 2.18], ["P", -2.19, -0.72, -3.29], ["Ga", 1.92, 0.62, 3.56], ["Ga", -3.57, 0.62, -1.93]], "-1": [["Al", 0.99, -1.03, -0.97], ["Ga", -1.44, 1.4, -1.17], ["Ga", 1.17, 1.4, 1.46], ["Ga", -1.51, -1.28, 1.51], ["P", -0.17, 0.12, -2.68], ["P", 2.68, 0.12, 0.19], ["P", -0.18, -2.71, 0.2], ["P", -0.17, 2.86, 0.19], ["P", -2.89, 0.11, 0.18], ["P", -0.19, 0.11, 2.91], ["P", 2.47, -2.54, -2.46], ["Ga", 1.22, 1.48, -3.96], ["Ga", 3.97, 1.48, -1.21], ["Ga", -1.53, -1.27, -3.98], ["Ga", 3.98, -1.27, 1.54], ["Ga", -1.52, -4.03, -1.2]]}}}, "notes": {"on all the methods": ["Charges from +1 to −1 were calculated, in a supercell of 48 atoms whose images lie 9.5 Å apart. There, at one mean-value k-point, away from Γ, VASP relaxed 67 defect structures with PBEsol, and then, with r²SCAN, the best at each charge that the defect held. A relaxation stops, often at its first step in the second functional, once it is predicted to gain under 4 meV more in the first or 8 meV in the second (16 after its first step), and that gain is counted. One that runs out of steps may have up to 50 meV left. The size correction (after Kumagai and Oba) uses a static permittivity of 10.9. Of the structures in PBEsol, 48 began from random places, at charges of +1 and −1. An earlier best structure at each such charge was also relaxed further in PBEsol, towards a tolerance of 0.2 meV. Where PBEsol left other forms near the best there, the lowest few were relaxed in r²SCAN too. Last, three in PBEsol began from the best structure of a nearby charge. That stage found no clearly lower state that is counted. Since the first supercell's size can decide between close structures, three more of them, at a charge of +1, were relaxed in r²SCAN in a larger one too. No clearly lower state came of that.", "Only its likeliest places and some random ones were calculated, so a lower one may have been missed.", "Only the nearest neighbours are listed, so longer bonds may be left out.", "Every value leaves out spin–orbit coupling, which in r²SCAN narrows the host's gap by 0.02 eV (1%).", "The host was relaxed with its symmetry kept. On a coarser k-mesh that both codes took, VASP's gap with the supercell's PAW files differs from our DFT code's in HSE06 by +0.000 eV (+0.0%), and in DD-RSH-CAM by +0.007 eV (+0.3%).", "DD-RSH-CAM's share of exact exchange comes from the electronic permittivity in r²SCAN, and wasn't made self-consistent. Fitted to the screening in the random-phase approximation on r²SCAN's bands, its inverse range is 1.25 Å⁻¹.", "The search can still miss a lower structure. In 91 settled defects of a random sample, twelve further random starting structures at each charge that they held lowered the least energy at some Fermi level by over 0.1 eV in 11, in r²SCAN's first supercell. The median of those falls was 0.4 eV (17% of the gap), and the largest 1.9 eV. Counting unstable charges too, 27 of 424 states fell by over 0.1 eV. This record's search had one more round than was tested there, and how often that still misses a structure wasn't measured.", "To scale any error here, 0.1 eV is 4.4% of this crystal's gap in HSE06. The tests and other runs of ours that the methods' notes cite mostly used earlier builds of the programs."], "on r²SCAN": ["Aligned by the mean electrostatic potential, HSE06's valence-band top lies 0.26 eV below r²SCAN's, and its conduction-band bottom 0.14 eV above r²SCAN's, whose gap is 1.89 eV with the supercell's settings. Unless it is said below, a deep level stays put while those edges move, so its depth changes by that edge's shift.", "With r²SCAN, VASP also relaxed the states that are stable or nearly so in a larger supercell, of 96 atoms whose images lie 13.4 Å apart, and corrected them likewise. That changed their energies by −0.04 eV at +1, −0.02 eV at 0 and −0.01 eV at −1. The results include those changes, while the structures are the first cell's. Any other charge takes the change of the nearest one that was repeated. Counting from the valence-band top, the first cell alone gave (+1/−1) at 1.28 eV.", "The level (+1/−1) takes more than one electron at once (negative U), and there the charge 0 lies 0.51 eV higher.", "At a charge of +1, it has 1 P at 1.41 Å. At a charge of −1, it has 1 Al at 1.73 Å.", "H₂ is taken as no richer than at 1000 K and 1 bar, and all else is at 0 K.", "The chemical potentials rest on energies at 0 K in r²SCAN, by our DFT code, of the elements, the host and any competing phases, each relaxed within its symmetry and searched for lower magnetic states in small cells. Those phases were picked from lists of known and predicted crystals by earlier calculations and learned potentials' estimates, so one may have been missed. Unmeasured cells that seem to be only the host with a little of the guest weren't counted."], "on HSE06": ["Our DFT code then relaxed the perfect cell and three of the defect's structures in HSE06, on the same lattice. The perfect cell's atoms hardly moved. The valence-band top and the gap of 2.29 eV are HSE06's by our DFT code for the crystal's own cell, whose atoms were relaxed likewise, but on a k-mesh and with its symmetry kept. That hardly changed the gap.", "At each structure's end our DFT code searched for a lower electronic state, with the net spin free. The atoms were held in that search, so it can miss a state that is lower only once they have moved. For the states that count it found none more than 0.03 eV lower.", "With r²SCAN, VASP also relaxed the states that are stable or nearly so in a larger supercell, of 96 atoms whose images lie 13.4 Å apart, and corrected them likewise. That changed their energies by −0.04 eV at +1, −0.02 eV at 0 and −0.01 eV at −1. HSE06 wasn't run in that cell, and its energies at those charges are given the same changes. Any other charge takes the change of the nearest one that was repeated.", "As the Fermi level rises through the gap, the defect's charge goes from +1 to −1. (+1/−1) lies 1.29 eV above the valence-band top and 1.00 eV below the conduction-band bottom. It takes more than one electron at once (negative U), and there the charge 0 lies 0.58 eV higher.", "Counting from the valence-band top, the study from r²SCAN's energies, in the same gap, has (+1/−1) at 1.29 eV.", "At a charge of +1, it has 1 P at 1.43 Å. At a charge of −1, it has 1 Al at 1.74 Å.", "The defect's own relaxation in HSE06 gained 0.01 eV at +1, 0.00 eV at 0 and 0.01 eV at −1.", "From H₂ gas at 1000 K and 1 bar, whatever else that would form, H⁺ costs 1.05 eV with the Fermi level at the valence-band top."], "on DD-RSH-CAM": ["Our DFT code then relaxed the perfect cell and three of the defect's structures in DD-RSH-CAM, on the same lattice. The perfect cell's atoms moved by up to 0.01 Å, which gained 0.01 eV, and the defect's structures were given the same moves beforehand. The valence-band top and the gap of 2.38 eV are DD-RSH-CAM's by our DFT code for the crystal's own cell, whose atoms were relaxed likewise, but on a k-mesh and with its symmetry kept. That widened the gap by 0.01 eV. DD-RSH-CAM's share of exact exchange falls from 100% at short range to 11% at long range, which is the inverse of the crystal's electronic permittivity, and is half way between at 0.4 Å.", "At each structure's end our DFT code searched for a lower electronic state, with the net spin free. The atoms were held in that search, so it can miss a state that is lower only once they have moved. For the states that count it found none more than 0.03 eV lower.", "With r²SCAN, VASP also relaxed the states that are stable or nearly so in a larger supercell, of 96 atoms whose images lie 13.4 Å apart, and corrected them likewise. That changed their energies by −0.04 eV at +1, −0.02 eV at 0 and −0.01 eV at −1. DD-RSH-CAM wasn't run in that cell, and its energies at those charges are given the same changes. Any other charge takes the change of the nearest one that was repeated.", "As the Fermi level rises through the gap, the defect's charge goes from +1 to −1. (+1/−1) lies 1.33 eV above the valence-band top and 1.04 eV below the conduction-band bottom. It takes more than one electron at once (negative U), and there the charge 0 lies 0.56 eV higher.", "Counting from the valence-band top, the study from r²SCAN's energies, in HSE06's gap of 2.3 eV, has (+1/−1) at 1.29 eV. That puts (+1/−1) 1.00 eV below HSE06's conduction-band bottom.", "At a charge of +1, it has 1 P at 1.42 Å. At a charge of −1, it has 1 Al at 1.75 Å.", "The defect's own relaxation in DD-RSH-CAM gained 0.00 eV at +1, 0.00 eV at 0 and 0.01 eV at −1.", "From H₂ gas at 1000 K and 1 bar, whatever else that would form, H⁺ costs 1.01 eV with the Fermi level at the valence-band top."]}, "run_times": ["HSE06 single point, with a search for lower states, in our DFT code (48 atoms): 462 s on 8 vCPUs (Intel Xeon).", "HSE06 relaxation, with a search for lower states, in our DFT code, 4 runs (48 to 49 atoms): 107 to 541 s each on 8 vCPUs (AMD EPYC, Intel Xeon).", "HSE06 band edges of the host in our DFT code, 2 runs (8 atoms): 18 to 38 s each on 16 vCPUs (Intel Xeon).", "HSE06 relaxation of the host's own cell in our DFT code (8 atoms): 9 s on 8 vCPUs (AMD EPYC).", "DD-RSH-CAM single point, with a search for lower states, in our DFT code (48 atoms): 211 s on 8 vCPUs (AMD EPYC).", "DD-RSH-CAM relaxation, with a search for lower states, in our DFT code, 4 runs (48 to 49 atoms): 181 to 781 s each on 8 vCPUs (AMD EPYC, Intel Xeon).", "DD-RSH-CAM band edges of the host in our DFT code, 2 runs (8 atoms): 51 to 54 s each on 16 vCPUs (Intel Xeon).", "DD-RSH-CAM relaxation of the host's own cell in our DFT code (8 atoms): 35 s on 8 vCPUs (Intel Xeon).", "HSE06 single point of a reference in our DFT code (2 atoms): 5 s on 8 vCPUs (AMD EPYC).", "DD-RSH-CAM single point of a reference in our DFT code (2 atoms): 14 s on 8 vCPUs (Intel Xeon).", "r²SCAN single point, with a search for lower states, in our DFT code, 3 runs (48 to 49 atoms): 30 to 71 s each on 8 vCPUs (AMD EPYC, Intel Xeon).", "r²SCAN single point of a reference in our DFT code (2 atoms): 4 s on 8 vCPUs (AMD EPYC).", "G₀W₀ of the host in our DFT code (8 atoms): 12 s on 16 vCPUs (Intel Xeon).", "G₀W₀ of a doped supercell in our DFT code, 2 runs (49 atoms): 148 to 180 s each on 16 vCPUs (Intel Xeon)."]}